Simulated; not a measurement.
{"formula": "CaFeSn3", "space_group": "I4mm", "property": "magnetocrystalline anisotropy and orbital moments", "method": {"name": "r²SCAN with spin–orbit coupling, in the projected form, by second variation, summed by tetrahedra", "program": "dft", "known_error": "On 20 ferromagnetic metals in our tests, given their measured structures and orders, it had the measured easy direction for 16 and the anisotropy constant within a factor of two for 10, but another order can reverse its sign. r²SCAN has no unique form for spins that can tilt. On 60 random magnets with small cells, in the DFT code but with smearing, older PAW data and coarser k-meshes, the spin–orbit part in its multicollinear form, which we trust less, differed from the projected form's by a median of 21%, and had the other sign for 6. In the projected form, second variation came within 10% of self-consistent runs for 56 of the 58 of those that had both."}, "notes": ["The anisotropy is for 0 K, and includes the dipolar energy. We haven't tested the orbital moments against measurements.", "An element's sites are numbered as they come in the structure.", "The remaining notes are on the crystal's structure and ground state.", "r²SCAN puts the magnetic metals Cr, Fe and Co too low in energy beside many of their compounds, so one that has been made can seem unstable, most of all where that element is among its competing phases. r²SCAN puts grey tin, the reference for Sn, about 0.1 eV per atom too far below white tin, the metal (against the real difference in Mehl et al., arXiv:2010.07168). So a metal's formation energy can be about 0.1 eV too high for each Sn atom, as our fit to measured intermetallics also finds, with a wide scatter. That changes its energy above the hull only where elemental Sn is a competing phase.", "r²SCAN can give a metal moments that are too large, or that the real one lacks, and can choose the wrong order."], "values": {"anisotropy_constant_MJ_per_m3": -0.2, "anisotropy_energy_meV_per_magnetic_atom": -0.16, "easy_plane_at_right_angles_to": "c", "direction_is_clear_of_the_k_point_error": true, "spin_magnetisation_T": 0.17, "orbital_moments_μB": {"spins along c": {"Ca": -0.003, "Fe": 0.078, "Sn1": 0.004}, "spins along a": {"Ca": -0.003, "Fe": 0.083, "Sn1": -0.005}}}, "structure": {"cell": {"a": 4.782, "c": 10.851}, "sites": [["Ca", "2a", 0, 0, 0], ["Fe", "2a", 0, 0, 0.3224], ["Sn", "2a", 0, 0, 0.551], ["Sn", "4b", 0, 0.5, 0.2417]], "relaxed_in": "r²SCAN", "starting_structure": "a guess, made by putting other elements into a known structure and scaling its cell"}, "ground_state": {"method": "r²SCAN", "program": "dft", "energy_above_hull_meV_per_atom": 213, "magnetic_order": "ferromagnetic"}, "notes_on_the_results": {"notes": ["Spin–orbit coupling is added to the collinear state by second variation. In r²SCAN the spin moments within atomic spheres are Ca −0.06, Fe 2.21, Sn1 −0.06, Sn2 −0.03 μB.", "The spins lie in the plane at right angles to c. Along c they cost 0.155 meV per magnetic atom more, so K = −0.201 MJ/m³, to within about 0.051 from the k-points and how they are summed.", "In meV per magnetic atom, the energy along a less that along c is made of −0.114 from spin–orbit coupling in second variation with smearing, −0.037 from removing the smearing and −0.004 from the dipolar fields between the atoms (without a sample's shape). Half the change in each element's spin–orbit energy is Ca −0.005, Fe +0.100, Sn −0.199. That splits what two elements cause together equally between them, and would add up to the first part if second order were exact.", "Orbital moments are means over a site's atoms, projected on orthogonalised (Löwdin) atomic orbitals, in second variation, and positive where parallel to the atom's spin.", "The anisotropy field 2|K|/M would be 3.00 T, but no field, magnetic hardness or energy product is given as a value where μ₀M is under 0.2 T.", "The dipolar part is summed over the spin density of the run without spin–orbit coupling. It leaves out each atom's field on itself, taking an atom to be all the points that lie nearest to it.", "In its projected form, r²SCAN sees the spin density only along the direction that is being tested, so a tilt of the spins away from that direction has no exchange field.", "The finest k-mesh has 11,664 points. The directions' energies are summed on it by tetrahedra, which have no smearing but converge more slowly with the k-mesh. The density, the spin and orbital moments and the elements' shares have a Gaussian smearing of 0.1 eV. The PAW data and the cutoff, of 561 eV, are the defaults of the DFT code."]}, "run_times": {"this_property": ["r²SCAN single point (5 atoms, 432 k-points, spin-polarised): 30 s on 4 vCPUs (Intel Xeon).", "NumPy and SciPy, dipolar sum over the spin density: 5 s on 4 vCPUs (Intel Xeon).", "r²SCAN single point with force-theorem magnetic anisotropy, continued from the converged state, 2 runs (5 atoms, 432 k-points, spin-polarised): 3.2 min (3,456-point k-mesh for the non-self-consistent bands) and 6.1 min (11,664-point k-mesh for the non-self-consistent bands) on 4 vCPUs (Intel Xeon).", "Together these used 40 vCPU-minutes."]}}